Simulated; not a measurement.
{"material": "amorphous Sr₀.₉Hf₀.₁O₁.₁ on monolayer WS₂", "family": "amorphous insulators on monolayer channels", "design": {"channel": "WS2", "host": "Sr", "guest": "Hf", "share": 0.1, "nitrogen": 0}, "what": "one periodic stack of amorphous Sr₀.₉Hf₀.₁O₁.₁ and monolayer WS₂, with two interfaces", "formula": "Hf5Sr47W12H8O61S24", "method": "A stack is periodic, with one perfect trigonal prismatic sheet of 12 formula units between the two faces of a film of the insulator. The film was melted and quenched alone by the learned potential PET-MAD, with every mass set to 25 u, and four hydrogens on each face, which extra anions balance (two H₂O in an oxide). Restraints kept it within 21 Å, the anions apart, and each hydrogen on an anion near its face. That potential, with D3's dispersion, laid the sheet on the film and set the stack's height. Then r²SCAN+rVV10 relaxed its atoms for up to about eight steps at Γ, and r²SCAN at one other k-point lined up the sheet and the film's middle by the potentials at their atoms. The insulator's edges are medians over 6 cells of the glass alone, which PET-MAD quenched and r²SCAN relaxed. They are from PBE0 with 1/ε∞ of exact exchange, in one snapshot of PET-MAD's zero-point and 300 K vibrations. The sheet is cut from the 2H crystal, as r²SCAN+rVV10 relaxes that. Its edges are the free sheet's in HSE06, each moved as spin–orbit coupling moves r²SCAN's. The code is our DFT code, but for the crystal, the spin–orbit shifts and the glass's ε∞, which are VASP's.", "check_against_measurements": {"summary": "This method failed its check, against 20 barriers for holes by photoemission on MoS₂ and WS₂ of one or more layers. A change of insulator was 1.31 eV off (root mean square), where 0.5 was allowed and predicting no change gives 1.28. The values were 1.0 eV off, and the worst, one each of TiO₂ and ZnO, 2.5 eV. Three changes of channel on silica were 0.95 eV off, against 0.57. Six conduction edges by internal photoemission were from 0.4 eV too low to 1.4 eV too high. These figures are from before hydrogen was tethered to the anions in the melt. The channel's gap, which the barrier for electrons subtracts, is unchecked, as are the density, the permittivity and the bonds.", "properties": {}}, "caveats": ["The barriers rest on the dipoles of the film's faces, which the potential and the assumed amount of hydrogen set, and the standard errors leave that out. The potential feels no long-range field, and nothing keeps a film unpolarised. So a stack's barriers are for the film's middle, between faces whose own can differ by 2 eV. An insulator that is grown on a sheet may meet it quite differently, and its screening of the sheet's gap isn't included.", "A stack has a gap if r²SCAN gives it over 0.3 eV at its one k-point. The others are averaged in, and the mean is unsound if they are the majority.", "By our own rule, a cell is partly crystallised if its cations' strongest Bragg peak is over half a perfect crystal's. Glassy ones have 0.15 to 0.4 of it, and some lie between.", "The hybrid's gaps of these glasses can miss those of real films by about 2 eV either way. Silica's is 9.9 eV against a measured 8.9 (Afanas'ev and Stesmans, 2000).", "The quick quench leaves defects in some films, such as molecules of water, or silicon with under four anions."], "this_stack": {"electron_barrier_ev": null, "hole_barrier_ev": null, "r2scan_gap_at_one_k_point_ev": 0.067}, "mean_of_all_stacks": {"electron_barrier_ev": null, "hole_barrier_ev": null, "percent_with_a_gap": 25.0}, "partly_crystallised": false, "strongest_bragg_peak_of_the_cations": 0.32, "closest_pair_across_without_hydrogen": {"atoms": "S–O", "angstrom": 3.09}, "hydrogens_on_no_anion": 0, "oxygens_with_two_or_more_hydrogens": 0, "quench_ps": 13.8, "structure_from_learned_potential": {"lattice_angstrom": [[10.97, 0.0, 0.0], [-5.485, 9.5, 0.0], [0.0, 0.0, 26.777]], "sites_fractional": [["W", 0.1668, 0.6667, 0.0552], ["S", 0.8338, 0.3356, 0.9952], ["S", 0.8334, 0.3331, 0.1099], ["W", 0.3348, 0.0018, 0.0552], ["S", 0.0019, 0.6695, 0.9968], ["S", 0.0004, 0.6667, 0.1141], ["W", 0.167, 0.1676, 0.0548], ["S", 0.8347, 0.8331, 0.9969], ["S", 0.8338, 0.8363, 0.1136], ["W", 0.3343, 0.5017, 0.0551], ["S", 0.0009, 0.1663, 0.9956], ["S", 0.9987, 0.169, 0.1114], ["W", 0.5016, 0.8341, 0.0551], ["S", 0.1696, 0.5026, 0.9956], ["S", 0.1653, 0.499, 0.113], ["W", 0.5009, 0.3337, 0.0553], ["S", 0.1668, 0.9995, 0.9977], ["S", 0.1681, 0.0022, 0.1136], ["W", 0.6677, 0.6682, 0.0556], ["S", 0.3344, 0.3342, 0.9974], ["S", 0.3339, 0.3343, 0.1135], ["W", 0.8333, 0.0006, 0.0541], ["S", 0.5018, 0.6675, 0.9967], ["S", 0.5008, 0.6678, 0.1137], ["W", 0.6657, 0.1668, 0.0533], ["S", 0.3339, 0.8338, 0.9974], ["S", 0.335, 0.8348, 0.1132], ["W", 0.835, 0.5024, 0.0545], ["S", 0.4986, 0.1679, 0.9961], ["S", 0.502, 0.1675, 0.1131], ["W", 0.0003, 0.8338, 0.0558], ["S", 0.6674, 0.5016, 0.9977], ["S", 0.668, 0.5008, 0.1134], ["W", 0.0017, 0.3352, 0.0531], ["S", 0.6659, 0.9993, 0.9957], ["S", 0.6684, 0.0031, 0.1123], ["Sr", 0.9216, 0.3559, 0.4808], ["Sr", 0.6854, 0.4079, 0.5645], ["Sr", 0.5964, 0.6352, 0.5126], ["Sr", 0.8092, 0.5232, 0.6903], ["Sr", 0.4527, 0.1902, 0.6441], ["Sr", 0.1173, 0.4381, 0.2552], ["O", 0.5458, 0.6697, 0.3089], ["O", 0.1778, 0.0255, 0.6098], ["O", 0.4866, 0.501, 0.4305], ["Sr", 0.2846, 0.7723, 0.4427], ["O", 0.784, 0.1339, 0.4334], ["O", 0.0304, 0.5944, 0.8563], ["O", 0.7691, 0.5159, 0.7875], ["Sr", 0.1943, 0.6179, 0.6822], ["Sr", 0.9222, 0.6743, 0.4632], ["O", 0.9678, 0.9003, 0.7912], ["O", 0.331, 0.664, 0.2421], ["O", 0.9367, 0.1776, 0.75], ["O", 0.5607, 0.3252, 0.2286], ["Sr", 0.7501, 0.8649, 0.2672], ["Sr", 0.7968, 0.43, 0.8693], ["O", 0.6357, 0.9396, 0.3347], ["Hf", 0.0674, 0.5924, 0.3568], ["O", 0.6009, 0.6651, 0.7637], ["O", 0.3934, 0.0245, 0.4532], ["O", 0.2678, 0.754, 0.7785], ["O", 0.8802, 0.3571, 0.2216], ["Sr", 0.6262, 0.0228, 0.5052], ["O", 0.6397, 0.1287, 0.6814], ["O", 0.1538, 0.3785, 0.4933], ["Hf", 0.4348, 0.6954, 0.7726], ["Sr", 0.6685, 0.1287, 0.2521], ["O", 0.1447, 0.9775, 0.2585], ["Sr", 0.5601, 0.0864, 0.3795], ["O", 0.0647, 0.5486, 0.4287], ["O", 0.2848, 0.7792, 0.6073], ["O", 0.5301, 0.1246, 0.5653], ["Sr", 0.4614, 0.5586, 0.654], ["Sr", 0.5276, 0.9181, 0.6248], ["O", 0.3017, 0.6857, 0.3587], ["O", 0.3533, 0.5979, 0.8421], ["O", 0.858, 0.0983, 0.5524], ["Sr", 0.2196, 0.8225, 0.2282], ["Sr", 0.6422, 0.433, 0.3869], ["O", 0.2682, 0.3272, 0.2528], ["O", 0.8219, 0.6695, 0.554], ["Sr", 0.4437, 0.9825, 0.7417], ["O", 0.1663, 0.1425, 0.8926], ["Sr", 0.9672, 0.1077, 0.8355], ["Sr", 0.7651, 0.927, 0.7331], ["O", 0.5798, 0.8816, 0.2233], ["Hf", 0.4381, 0.7832, 0.3014], ["Sr", 0.4763, 0.5313, 0.2333], ["Sr", 0.2588, 0.7302, 0.8773], ["O", 0.0628, 0.6498, 0.2835], ["O", 0.979, 0.4744, 0.7292], ["Sr", 0.1648, 0.2667, 0.7178], ["Sr", 0.186, 0.2555, 0.563], ["Sr", 0.9028, 0.1548, 0.3512], ["Sr", 0.6138, 0.0472, 0.8632], ["O", 0.0476, 0.4065, 0.3408], ["O", 0.4781, 0.7706, 0.4815], ["Sr", 0.7675, 0.2591, 0.7601], ["O", 0.2652, 0.0788, 0.7159], ["Sr", 0.4516, 0.2859, 0.4806], ["Sr", 0.7465, 0.7204, 0.8333], ["Sr", 0.8308, 0.8806, 0.5865], ["Sr", 0.3731, 0.1761, 0.2898], ["O", 0.4709, 0.7834, 0.6995], ["Sr", 0.2846, 0.6138, 0.5469], ["Sr", 0.0264, 0.6838, 0.5911], ["O", 0.3841, 0.2001, 0.3818], ["O", 0.7564, 0.9204, 0.8834], ["Sr", 0.8941, 0.2483, 0.6373], ["Sr", 0.5192, 0.3999, 0.7703], ["O", 0.8817, 0.4448, 0.6123], ["Sr", 0.7988, 0.4832, 0.2717], ["O", 0.4115, 0.9537, 0.2882], ["Sr", 0.0983, 0.4455, 0.8002], ["O", 0.8437, 0.2483, 0.8466], ["Sr", 0.0879, 0.127, 0.2176], ["O", 0.1849, 0.0863, 0.4846], ["O", 0.2983, 0.5129, 0.7352], ["O", 0.5809, 0.9082, 0.7929], ["Sr", 0.0009, 0.8423, 0.3257], ["Hf", 0.095, 0.957, 0.6759], ["O", 0.1435, 0.8414, 0.3904], ["O", 0.6547, 0.2732, 0.3226], ["Hf", 0.2229, 0.0407, 0.4156], ["Sr", 0.9425, 0.0486, 0.4671], ["Sr", 0.2855, 0.9644, 0.5419], ["Sr", 0.2485, 0.4384, 0.4104], ["O", 0.522, 0.1777, 0.7995], ["O", 0.3582, 0.9804, 0.8861], ["O", 0.1364, 0.7241, 0.5132], ["O", 0.8981, 0.1092, 0.2643], ["O", 0.2457, 0.279, 0.8044], ["O", 0.0233, 0.7547, 0.6809], ["O", 0.7947, 0.8054, 0.4545], ["Sr", 0.0182, 0.699, 0.7783], ["Sr", 0.599, 0.7512, 0.4022], ["O", 0.4457, 0.3878, 0.5594], ["Sr", 0.3384, 0.3967, 0.8805], ["O", 0.1878, 0.4065, 0.6301], ["O", 0.5811, 0.7486, 0.5912], ["O", 0.0608, 0.0596, 0.3835], ["O", 0.5969, 0.4932, 0.8818], ["O", 0.7158, 0.4084, 0.4728], ["O", 0.9395, 0.9957, 0.6664], ["O", 0.7668, 0.6708, 0.2329], ["O", 0.8795, 0.5954, 0.3608], ["Sr", 0.2538, 0.0677, 0.8169], ["O", 0.5574, 0.4124, 0.68], ["H", 0.4931, 0.8094, 0.2084], ["H", 0.813, 0.6869, 0.2011], ["H", 0.5455, 0.3189, 0.1931], ["H", 0.8687, 0.3685, 0.1866], ["H", 0.1396, 0.0899, 0.9231], ["H", 0.6045, 0.5136, 0.9171], ["H", 0.7791, 0.9208, 0.918], ["H", 0.3412, 0.0211, 0.915]]}, "structure_after_r2scan": {"lattice_angstrom": [[10.97, 0.0, 0.0], [-5.485, 9.5, 0.0], [0.0, 0.0, 26.777]], "sites_fractional": [["W", 0.0938, 0.6443, 0.0544], ["S", 0.7627, 0.3141, 0.9952], ["S", 0.7609, 0.3112, 0.1114], ["W", 0.2633, 0.981, 0.0543], ["S", 0.9289, 0.6461, 0.9957], ["S", 0.9292, 0.6454, 0.1137], ["W", 0.0965, 0.1473, 0.0545], ["S", 0.7619, 0.8114, 0.9968], ["S", 0.763, 0.8149, 0.1138], ["W", 0.2622, 0.4805, 0.0551], ["S", 0.9298, 0.1462, 0.9956], ["S", 0.9284, 0.147, 0.1128], ["W", 0.432, 0.8143, 0.0544], ["S", 0.0972, 0.4804, 0.9954], ["S", 0.0951, 0.4792, 0.1132], ["W", 0.4275, 0.3122, 0.0556], ["S", 0.094, 0.9779, 0.9968], ["S", 0.0957, 0.9786, 0.1127], ["W", 0.5958, 0.6477, 0.0556], ["S", 0.2631, 0.3148, 0.9968], ["S", 0.2619, 0.3138, 0.1138], ["W", 0.7615, 0.9794, 0.0543], ["S", 0.4296, 0.6458, 0.9961], ["S", 0.429, 0.6473, 0.1138], ["W", 0.5944, 0.1451, 0.0533], ["S", 0.2622, 0.8123, 0.9964], ["S", 0.263, 0.8127, 0.1121], ["W", 0.7639, 0.481, 0.0547], ["S", 0.428, 0.1485, 0.9961], ["S", 0.4296, 0.1451, 0.1132], ["W", 0.9276, 0.8107, 0.055], ["S", 0.5944, 0.4796, 0.9977], ["S", 0.5961, 0.4799, 0.1137], ["W", 0.9303, 0.3141, 0.0537], ["S", 0.5965, 0.9795, 0.9949], ["S", 0.5967, 0.9819, 0.1126], ["Sr", 0.9386, 0.35, 0.4782], ["Sr", 0.7172, 0.4086, 0.5676], ["Sr", 0.6098, 0.6314, 0.5187], ["Sr", 0.832, 0.5413, 0.6917], ["Sr", 0.447, 0.217, 0.6328], ["Sr", 0.1306, 0.4364, 0.2581], ["O", 0.5564, 0.6598, 0.3097], ["O", 0.1828, 0.0172, 0.6066], ["O", 0.5154, 0.5002, 0.4333], ["Sr", 0.2995, 0.7691, 0.4436], ["O", 0.795, 0.1253, 0.4325], ["O", 0.0605, 0.6123, 0.8584], ["O", 0.7949, 0.5443, 0.7868], ["Sr", 0.2034, 0.6165, 0.6792], ["Sr", 0.9334, 0.6706, 0.4666], ["O", 0.0053, 0.9228, 0.7926], ["O", 0.3483, 0.6609, 0.243], ["O", 0.9743, 0.2009, 0.7546], ["O", 0.5765, 0.3034, 0.2291], ["Sr", 0.7632, 0.8557, 0.2686], ["Sr", 0.8224, 0.4547, 0.8665], ["O", 0.6489, 0.9288, 0.3354], ["Hf", 0.0811, 0.5904, 0.3586], ["O", 0.612, 0.6757, 0.7526], ["O", 0.4121, 0.0237, 0.4537], ["O", 0.3051, 0.7942, 0.785], ["O", 0.899, 0.352, 0.2185], ["Sr", 0.6448, 0.0193, 0.5055], ["O", 0.7008, 0.1135, 0.6857], ["O", 0.178, 0.3872, 0.491], ["Hf", 0.4524, 0.7135, 0.7713], ["Sr", 0.6829, 0.1215, 0.2523], ["O", 0.1558, 0.9741, 0.2558], ["Sr", 0.5728, 0.0776, 0.3787], ["O", 0.0704, 0.5554, 0.4305], ["O", 0.3015, 0.7824, 0.6045], ["O", 0.5502, 0.1268, 0.5677], ["Sr", 0.4951, 0.5852, 0.6612], ["Sr", 0.5458, 0.9284, 0.6241], ["O", 0.3153, 0.6784, 0.3606], ["O", 0.3806, 0.6136, 0.8415], ["O", 0.8912, 0.1141, 0.549], ["Sr", 0.2373, 0.8184, 0.2315], ["Sr", 0.6648, 0.4259, 0.388], ["O", 0.2805, 0.3213, 0.2509], ["O", 0.8348, 0.6652, 0.5573], ["Sr", 0.4737, 0.0052, 0.7376], ["O", 0.2029, 0.1584, 0.894], ["Sr", 0.9971, 0.1206, 0.8363], ["Sr", 0.7828, 0.9614, 0.7259], ["O", 0.5997, 0.8739, 0.2191], ["Hf", 0.4524, 0.7745, 0.3047], ["Sr", 0.4885, 0.5295, 0.2342], ["Sr", 0.2932, 0.7548, 0.8756], ["O", 0.0772, 0.6413, 0.2837], ["O", 0.0038, 0.4998, 0.7359], ["Sr", 0.195, 0.2838, 0.7187], ["Sr", 0.1987, 0.2576, 0.5592], ["Sr", 0.9144, 0.1542, 0.351], ["Sr", 0.6407, 0.0661, 0.86], ["O", 0.0643, 0.4047, 0.344], ["O", 0.4923, 0.7653, 0.4835], ["Sr", 0.8024, 0.2753, 0.7592], ["O", 0.291, 0.0991, 0.7112], ["Sr", 0.4795, 0.2841, 0.4824], ["Sr", 0.7632, 0.7464, 0.8236], ["Sr", 0.8605, 0.8922, 0.5841], ["Sr", 0.3807, 0.1697, 0.2891], ["O", 0.4676, 0.794, 0.6991], ["Sr", 0.2919, 0.6087, 0.5473], ["Sr", 0.0465, 0.6986, 0.5934], ["O", 0.405, 0.2007, 0.3807], ["O", 0.7823, 0.9385, 0.8828], ["Sr", 0.9244, 0.2491, 0.6334], ["Sr", 0.5437, 0.4106, 0.7685], ["O", 0.9157, 0.4585, 0.6182], ["Sr", 0.8154, 0.4776, 0.2718], ["O", 0.4283, 0.9471, 0.2894], ["Sr", 0.1215, 0.4577, 0.8042], ["O", 0.8725, 0.2693, 0.8473], ["Sr", 0.0951, 0.1238, 0.2163], ["O", 0.2082, 0.0939, 0.4837], ["O", 0.3081, 0.5283, 0.7371], ["O", 0.6115, 0.9194, 0.7921], ["Sr", 0.0204, 0.8439, 0.3271], ["Hf", 0.1145, 0.9713, 0.6755], ["O", 0.168, 0.845, 0.3893], ["O", 0.6886, 0.2685, 0.3242], ["Hf", 0.2451, 0.0428, 0.4155], ["Sr", 0.9636, 0.0507, 0.4656], ["Sr", 0.3054, 0.9663, 0.5407], ["Sr", 0.2778, 0.4344, 0.4093], ["O", 0.5563, 0.1955, 0.798], ["O", 0.3935, 0.0033, 0.8907], ["O", 0.1509, 0.7257, 0.5144], ["O", 0.9091, 0.1018, 0.2645], ["O", 0.288, 0.2954, 0.804], ["O", 0.0441, 0.7706, 0.6827], ["O", 0.8098, 0.8089, 0.4628], ["Sr", 0.0508, 0.7223, 0.7798], ["Sr", 0.6204, 0.7488, 0.4069], ["O", 0.4629, 0.3727, 0.5617], ["Sr", 0.3739, 0.4145, 0.8788], ["O", 0.212, 0.4157, 0.6282], ["O", 0.6133, 0.7646, 0.5953], ["O", 0.0807, 0.0572, 0.383], ["O", 0.6362, 0.5308, 0.881], ["O", 0.7412, 0.408, 0.4757], ["O", 0.9696, 0.0239, 0.6644], ["O", 0.7686, 0.6565, 0.2306], ["O", 0.8939, 0.5981, 0.3598], ["Sr", 0.2837, 0.0788, 0.8162], ["O", 0.5812, 0.4199, 0.6794], ["H", 0.5038, 0.7992, 0.212], ["H", 0.8207, 0.6735, 0.2], ["H", 0.5577, 0.3055, 0.1941], ["H", 0.88, 0.3679, 0.1849], ["H", 0.1661, 0.0945, 0.9218], ["H", 0.6455, 0.5762, 0.9127], ["H", 0.8079, 0.9354, 0.9168], ["H", 0.3762, 0.0624, 0.9126]]}, "definitions": "The barrier for holes is the channel's valence edge less the insulator's, and that for electrons is the insulator's conduction edge less the channel's. By our own rule, the glass's valence edge passes over one filled level for every 20 anions, which in oxides usually puts it 0.2 to 0.7 eV under the highest, and with nitrogen can put it further. Its conduction edge passes over up to as many empty levels that are spread over fewer than ten atoms.", "notes_on_the_results": {"why_null": "Most of this design's stacks have no gap, so charge can cross their interfaces and pin the line-up. The mean barriers are left null, as are those of each stack with no gap."}, "run_times": ["r²SCAN and HSE06 on the channel in our DFT code, 2 runs (3 to 12 atoms): 22 to 28 s each on 16 vCPUs (AMD EPYC, Intel Xeon).", "melt, quench and vibrations of the glass with PET-MAD, 6 runs (101 atoms): 1,676 to 2,300 s each on 4 vCPUs (AMD EPYC).", "r²SCAN relaxation of the glass in our DFT code, 6 runs (101 atoms): 177 to 841 s each on 16 vCPUs (AMD EPYC, Intel Xeon).", "levels of the glass in our DFT code, once with HSE06 and twice with dielectric-dependent PBE0, 6 runs (101 atoms): 343 to 784 s each on 16 vCPUs (AMD EPYC).", "melt and quench of the film with PET-MAD, 16 runs (121 atoms): 1,746 to 2,391 s each on 4 vCPUs (AMD EPYC).", "relaxation of the sheet on the film with PET-MAD and D3, 16 runs (157 atoms): 181 to 822 s each on 4 vCPUs (AMD EPYC, Intel Xeon).", "r²SCAN+rVV10 relaxation of the stack in our DFT code, 16 runs (157 atoms): 100 to 412 s each on 16 vCPUs (AMD EPYC, Intel Xeon)."]}